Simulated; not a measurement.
{"formula": "Ca2MgTeO6", "space_group": "P2_1/c", "property": "refractive index and optical absorption", "method": {"name": "r²SCAN by independent particles, moved to HSE06's gap, without excitons, local fields, phonons or spin–orbit coupling", "program": "dft", "known_error": "In our tests on 54 crystals with direct gaps over 1.2 eV, it missed the refractive index measured below the gap by 3% on average, while Abbe numbers were about a quarter too high, and absorption near the edge was often only half the measured."}, "notes": ["If p, d or f levels of Te form a band edge, spin–orbit coupling mixes them, which can brighten a weak or forbidden transition, though not one that parity forbids.", "The remaining notes are on the crystal's structure and ground state.", "The gap in r²SCAN is typically 20 to 30% too narrow, by our tests."], "structure": {"cell": {"a": 5.431, "b": 5.558, "c": 9.436, "beta": 124.98}, "sites": [["Ca", "4e", 0.2371, 0.0487, 0.7487], ["Mg", "2a", 0, 0, 0], ["Te", "2d", 0.5, 0, 0.5], ["O", "4e", 0.171, 0.1962, 0.4562], ["O", "4e", 0.259, 0.7169, 0.4514], ["O", "4e", 0.3485, 0.0285, 0.26]], "relaxed_in": "r²SCAN", "starting_structure": "a calculated one from the Alexandria database"}, "values": {"refractive_index_at_long_wavelengths": 1.83, "electronic_permittivity": 3.34, "refractive_index_at_589_nm": 1.85, "refractive_index_at_589_nm_by_polarisation": {"at 19° from c": 1.85, "along b": 1.85, "at 16° from a": 1.86}, "birefringence_at_long_wavelengths": 0.013, "birefringence_at_589_nm": 0.013, "abbe_number": 50, "onset_of_direct_absorption_at_1_per_μm_eV": 5.57, "onset_above_band_gap_eV": 0.39, "onset_of_direct_absorption_at_10_per_μm_eV": 5.87, "direct_absorption_at_589_nm_per_μm": 0, "efficiency_of_an_ideal_solar_cell_0.5_μm_thick_by_direct_absorption_percent": 0.0}, "ground_state": {"method": "r²SCAN", "program": "dft", "energy_above_hull_meV_per_atom": 0, "magnetic_order": "none"}, "notes_on_the_results": {"notes": ["Every transition is moved up by 1.08 eV, which makes the least direct gap 5.34 eV, as in HSE06. The band gap in HSE06 is 5.18 eV, and without phonons nothing is absorbed between the two.", "The transition across r²SCAN's least direct gap, at Γ, is forbidden or nearly so: its Kane energy 2|p|²/m is under 0.01 eV. The first transition at that point whose mean Kane energy is 1 eV or more lies 0.27 eV higher.", "The polarisations' onsets lie close together: their spread, from where one reaches 1 per μm to where all do, is 0.03 eV.", "Up to 12 eV, the mean ε₂, smoothed, has peaks of 2.0 at 7.1 eV and 6.9 at 11.1 eV.", "The onsets share the error of HSE06's gap. In our tests on crystals other than halides to which it gave 4 to 6 eV, HSE06 missed 14 measured band gaps by 0.4 eV on average, nearly always too narrow, and 28 edges of absorption by as much, either way."]}, "run_times": {"this_property": ["HSE06 single point with band energies (20 atoms, 24 k-points, bands at 6 k-points): 24 s on 16 vCPUs (AMD EPYC).", "r²SCAN single point with independent-particle optics, 2 runs (20 atoms, 72 k-points): 21 s (1 k-point for the optics, 53 empty bands) and 6.1 min (74 empty bands) on 4 vCPUs (AMD EPYC).", "Together these used 32 vCPU-minutes."]}}